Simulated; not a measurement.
{"formula": "NiC2O4", "space_group": "P2_1/c", "property": "electronic permittivity and Born charges", "method": {"name": "HSE06 perturbation theory, with the ions held, on the structure from r²SCAN+U (U = 2.4 eV on Ni), in its magnetic order", "program": "dft", "known_error": "In our tests of HSE06 on 15 magnetic insulators, beside four in which it gave no value or didn't finish, the electronic permittivity was typically 6% from the measured one, and no crystal's mean error was much over 10%, except in two compounds of Eu, whose values were 20 and 51% too high."}, "notes": ["The indices and the reflectance, at normal incidence, hold well below the gap and above the vibrations, and the polarisability is by Clausius and Mossotti's relation. A single permittivity is a mean over directions, and the single index and the reflectance follow from the mean electronic permittivity. The principal indices are listed lowest first, and the birefringence is their spread.", "Tensors have x along a and y in the plane of a and b, and a Born tensor is that of the atom at its site's listed position, with a row for each direction of the field. An element's sites are numbered in the structure's order.", "The structure's stability wasn't tested in HSE06.", "The remaining notes are on the crystal's structure and ground state.", "In our tests on oxides of divalent Mn or Ni, the gap in r²SCAN with a U was mostly too narrow, by up to 1.8 eV.", "r²SCAN+U can choose the wrong magnetic order, or give one to a crystal that really has none."], "structure": {"cell": {"a": 5.306, "b": 4.984, "c": 6.007, "beta": 119.98}, "sites": [["Ni", "2a", 0, 0, 0], ["C", "4e", 0.4547, 0.122, 0.91], ["O", "4e", 0.197, 0.2074, 0.8194], ["O", "4e", 0.3572, 0.7195, 0.6331]], "relaxed_in": "r²SCAN+U (U = 2.4 eV on Ni)", "starting_structure": "a calculated one from the Materials Project"}, "values": {"electronic_permittivity": 3.16, "refractive_index": 1.78, "principal_refractive_indices": [1.678, 1.688, 1.954], "birefringence": 0.276, "reflectance_below_the_gap": 0.078, "electronic_polarisability_Å3_per_formula_unit": 6.88, "electronic_permittivity_tensor": [[3.82, 0, 0.05], [0, 2.85, 0], [0.05, 0, 2.82]], "born_charges_e": [{"site": "Ni", "mean": 2.25, "tensor": [[2.9, 0.2, 0.21], [0.12, 1.89, 0.4], [0.1, 0.32, 1.96]]}, {"site": "C", "mean": 1.8, "tensor": [[3.15, 0.03, 0.06], [-0.09, 1.17, -0.04], [0.15, -0.09, 1.09]]}, {"site": "O1", "mean": -1.48, "tensor": [[-2.26, 0.36, -0.43], [0.15, -1.05, 0.48], [-0.21, 0.51, -1.14]]}, {"site": "O2", "mean": -1.44, "tensor": [[-2.34, 0.44, 0.26], [0.15, -1.06, -0.31], [0.01, -0.28, -0.92]]}]}, "ground_state": {"method": "r²SCAN+U", "program": "dft", "energy_above_hull_meV_per_atom": 88, "magnetic_order": "antiferromagnetic"}, "run_times": {"this_property": ["HSE06 single point (28 atoms, 12 k-points, spin-polarised): 39 s on 16 vCPUs (AMD EPYC).", "HSE06 DFPT permittivity and Born charges with their ground state (28 atoms, 12 k-points, spin-polarised): 13 min on 16 vCPUs (AMD EPYC).", "Together these used 3.7 vCPU-hours."]}}